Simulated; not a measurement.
{"formula": "SrPd2In", "space_group": "Pmmn", "property": "relaxed structure and formation energy", "method": {"name": "r²SCAN", "program": "dft", "known_error": "On alloys and other crystals with few anions or none in our tests, it missed measured formation enthalpies by 0.05 eV per atom and volumes by 1.5% on average. Its competing phases and elements may have used any of our builds. Put on one zero, their energies agreed within 0.13 meV per atom in nine of ten, but about one magnetic run in fifty ended in another state."}, "notes": ["A learned potential took the relaxation's first steps, and DFT finished it. No distortion of lower symmetry was looked for, except any that an order of spins or orbitals brings, so the crystal may be unstable against one.", "The hull is built from a list of measured and predicted phases of these elements, in the same method. Most of those were relaxed by a learned potential and then loosely by DFT, which in a few left the potential's cell as it was.", "In our tests the cohesive energies of 22 transition metals missed by 0.4 eV per atom on average, and a compound carries its elements' errors in proportion.", "The states at the Fermi level are averaged over about 0.1 eV.", "The formation energy is relative to fcc Sr (ferromagnetic in r²SCAN, unlike the real metal; the moments lower that metal by about 8 meV per Sr atom), fcc Pd (ferromagnetic in r²SCAN, unlike the real metal; the moments lower that metal by about 10 meV per Pd atom) and tetragonal In."], "structure": {"origin_choice": 2, "cell": {"a": 4.593, "b": 7.123, "c": 5.824}, "sites": [["Sr", "2a", 0.25, 0.25, 0.1524], ["Pd", "4e", 0.25, 0.0517, 0.6329], ["In", "2b", 0.25, 0.75, 0.3396]], "relaxed_in": "r²SCAN", "before_relaxation": {"source": "a calculated one from the Alexandria database", "space_group": "Pmmn", "origin_choice": 2, "cell": {"a": 4.662, "b": 7.135, "c": 5.831}, "sites": [["Sr", "2a", 0.25, 0.25, 0.153], ["Pd", "4e", 0.25, 0.0508, 0.6355], ["In", "2b", 0.25, 0.75, 0.3354]]}}, "values": {"formation_energy_eV_per_atom": -0.698, "energy_above_hull_meV_per_atom": 10, "cohesive_energy_eV_per_atom": 3.8, "band_gap_eV": 0.0, "states_at_fermi_level_per_eV_per_atom": 0.3, "unenhanced_sommerfeld_coefficient_mJ_per_K2_per_mol_of_atoms": 0.7, "density_g_per_cm3": 7.24, "volume_Å3_per_atom": 23.81, "magnetic_order": "none", "dimensions_of_bonding": 3, "is_polar": false, "nearest_neighbours_Å": {"Pd–In": 2.7, "Sr–Pd": 3.13}, "neighbours": {"Sr": "8 Pd (2 at 3.13, 2 at 3.34 and 4 at 3.38 Å) and 6 In (2 at 3.67, 2 at 3.72 and 2 at 3.75 Å)", "Pd": "3 In (2 at 2.70 and 1 at 2.75 Å), 3 Pd (1 at 2.83 and 2 at 2.87 Å) and 4 Sr (1 at 3.13, 1 at 3.34 and 2 at 3.38 Å)", "In": "6 Pd (4 at 2.70 and 2 at 2.75 Å) and 6 Sr (2 at 3.67, 2 at 3.72 and 2 at 3.75 Å) [distorted icosahedron]"}, "lowest_mixture_of_other_formulas": [{"formula": "SrPd3In2", "space_group": "P6mm", "share_of_atoms": 0.6, "formation_energy_eV_per_atom": -0.719, "structure_is_from": "our own calculations"}, {"formula": "Sr2Pd2In", "space_group": "C2/c", "share_of_atoms": 0.25, "formation_energy_eV_per_atom": -0.71, "structure_is_from": "the Materials Project"}, {"formula": "SrPd2", "space_group": "Fd-3m", "share_of_atoms": 0.15, "formation_energy_eV_per_atom": -0.661, "structure_is_from": "the Materials Project"}], "energy_above_that_mixture_meV_per_atom": 10}, "notes_on_the_results": {"notes": ["Another structure of this formula, one from OQMD in space group P6_3/mmc, lies 2 meV per atom above the crystal, which counts as a tie, and has nearly the same volume.", "No lower state came from starting with parallel spins."]}, "run_times": {"relaxation_and_ground_state": ["The learned potential PET-MAD, first guess at the structure, which DFT may not use (8 atoms): 11 s on 4 vCPUs (AMD EPYC).", "r²SCAN single point, 5 runs (8 atoms): from 12 s (48 k-points, spin-polarised) to 42 s (180 k-points, spin-polarised, light settings) on 4 vCPUs (Intel Xeon), summing to 2.3 min.", "r²SCAN relaxation, 2 runs (8 atoms): 7 s (200 k-points, 5 steps) and 19 s (480 k-points, 4 steps) on 16 vCPUs (Intel Xeon).", "r²SCAN single point with band energies (8 atoms, 240 k-points, bands at 222 k-points): 7 s on 16 vCPUs (Intel Xeon).", "Together these used 19 vCPU-minutes."]}}